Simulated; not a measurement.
{"formula": "Y3Pd20Ge6", "space_group": "Fm-3m", "property": "plasma frequency and Fermi velocity", "method": {"name": "r²SCAN", "program": "The DFT code and BoltzTraP2 26.3.1", "known_error": "In our tests on 28 metals, its plasma frequencies missed the measured ones by 13% in the median and were mostly too high, most of all in the magnets Fe and FeSn, at 1.7 and 2.6 times the measured."}, "notes": ["BoltzTraP2 interpolated the bands from 752 irreducible k-points. The sums over the Fermi surface are at 300 K, without spin–orbit coupling. The plasma frequency is Drude's, unscreened. All electrons are taken to have one mean free path λ, which isn't calculated. Correlations that make electrons heavier are left out."], "values": {"plasma_frequency_eV": 2.77, "rms_fermi_velocity_1e5_m_per_s": 3.66, "resistivity_times_mean_free_path_1e-16_ohm_m2": 25.5}, "structure": {"cell": {"a": 12.403}, "sites": [["Y", "4a", 0, 0, 0], ["Y", "8c", 0.25, 0.25, 0.25], ["Pd", "32f", 0.3818, 0.3818, 0.3818], ["Pd", "48h", 0, 0.1738, 0.1738], ["Ge", "24e", 0.2677, 0, 0]], "relaxed_in": "r²SCAN", "starting_structure": "a calculated one from the Alexandria database"}, "ground_state": {"method": "r²SCAN", "program": "dft", "energy_above_hull_meV_per_atom": 11, "magnetic_order": "none"}, "notes_on_the_results": {"notes": ["On their own k-mesh, these sums have 0.36 states per eV and atom at the Fermi level."]}, "run_times": {"this_property": ["r²SCAN single point with band energies, 12 runs (29 atoms, 5×5×5 k-mesh): from 15 s (bands at 16 k-points) to 4.3 min (bands at 376 k-points) on 16 vCPUs, summing to 30 min.", "BoltzTraP2, band interpolation and Boltzmann transport, 6 runs (29 atoms, 8 bands): from 3 s (16 irreducible k-points) to 15 s (752 irreducible k-points) on 4 vCPUs (AMD EPYC), summing to 34 s.", "Together these used 7.9 vCPU-hours."]}}